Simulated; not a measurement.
{"formula": "Y3Fe2Ni7", "space_group": "R-3m", "property": "electric field gradients and quadrupole couplings", "method": {"name": "r²SCAN", "program": "our DFT code", "known_error": "In our tests on 74 crystals, none a known magnet or with a U, 83 quadrupole couplings lay typically 10% from the measured ones, but small ones can be far off, and in four salts with nearly degenerate d orbitals Fe's Mössbauer splittings were mostly 1.6 to 3 times too large."}, "notes": ["The gradients are for atoms at rest. Vzz is the tensor's principal value of largest size. A coupling is the size of eQVzz/h, for the isotope's tabulated quadrupole moment Q (Stone, IAEA, INDC(NDS)-0833, 2021). A site's number counts its element's sites in the structure's order.", "The gradients are those of the magnetic state, whose order, uneven filling of the orbitals or slight distortion can give a site a gradient or an asymmetry that the structure's symmetry forbids. Where it makes a site's atoms differ, the largest is given. An NQR line leaves out the hyperfine field of that order, which would split it.", "The remaining notes are on the crystal's structure and ground state.", "r²SCAN puts the magnetic metals Cr, Fe and Co too low in energy beside many of their compounds, so one that has been made can seem unstable, most of all where that element is among its competing phases.", "r²SCAN can give a metal moments that are too large, or that the real one lacks, and can choose the wrong order."], "caution": "Some of these results are doubtful; see the notes after them.", "values": {"sites": {"Y1": {"Vzz_1e21_V_per_m2": 5.66, "asymmetry": 0.0}, "Y2": {"Vzz_1e21_V_per_m2": 0.58, "asymmetry": 0.0}, "Fe": {"Vzz_1e21_V_per_m2": -5.01, "asymmetry": 0.0}, "Ni1": {"Vzz_1e21_V_per_m2": -2.57, "asymmetry": 0.0, "Vzz_axis": "along c", "isotope": "61Ni", "quadrupole_coupling_size_MHz": 10.1, "highest_NQR_line_MHz": 5.03}, "Ni2": {"Vzz_1e21_V_per_m2": -2.85, "asymmetry": 0.85, "Vzz_axis": "at 42° to its shortest bond (to Fe)", "isotope": "61Ni", "quadrupole_coupling_size_MHz": 11.2, "highest_NQR_line_MHz": 6.23}}}, "structure": {"cell": {"a": 5.013, "c": 24.062}, "sites": [["Y", "3a", 0, 0, 0], ["Y", "6c", 0, 0, 0.1391], ["Fe", "6c", 0, 0, 0.3321], ["Ni", "3b", 0, 0, 0.5], ["Ni", "18h", 0.1651, 0.8349, 0.4139]], "relaxed_in": "r²SCAN", "starting_structure": "a calculated one from the Alexandria database"}, "ground_state": {"method": "r²SCAN", "program": "our DFT code", "energy_above_hull_meV_per_atom": 6, "magnetic_order": "antiferromagnetic", "kind_of_order_is_decided_in_this_method": false}, "notes_on_the_results": {"notes": ["By Löwdin's projections, Ni1's d orbitals hold 8.87 electrons, and dxy + dx²−y² − (dxz + dyz)/2 − dz² is +0.08, with z along the axis of Vzz; Ni2's d orbitals hold 8.83 electrons, and dxy + dx²−y² − (dxz + dyz)/2 − dz² is +0.05, with z along the axis of Vzz. These counts move charge from anions to cations, so they compare only between sites with like neighbours, and to about 0.03 electron. A positive imbalance makes Vzz more positive, but uneven p orbitals, which aren't counted, often outweigh it.", "The gradient at Ni1 and Ni2 is less sure than the known error says. In our repeats of gradients over 0.3 × 10²¹ V/m² that passed our other checks, our DFT code's and VASP's sizes differed by over a quarter at 17 of 48 sites of Ni and 12 of 44 of Ir, against 4% of all others.", "At Y1, Y2 and Fe, a coarser mesh of k-points may change the gradient by up to a quarter, or by 0.04 × 10²¹ V/m² where it is small.", "Where the asymmetry is near 1, Vzz's sign and axis say little.", "The remaining notes are on the crystal's structure and ground state.", "The magnetic order is undecided, since the lowest states are too close to rank with confidence."]}, "run_times": {"this_property": ["Our DFT code, r²SCAN single point with electric field gradients, 2 runs (24 atoms, spin-polarised): 40 s (256 k-points) and 72 s (675 k-points) on 16 vCPUs (AMD EPYC).", "Our DFT code, r²SCAN single point (24 atoms, 256 k-points, spin-polarised): 56 s on 16 vCPUs (AMD EPYC).", "Together these used 45 vCPU-minutes."]}}